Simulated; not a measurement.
{"formula": "Sc6AsSe3S2", "space_group": "C2/m", "property": "optical response and colour of a metal", "method": {"name": "r²SCAN", "program": "dft", "known_error": "In our tests on 21 metals, its reflectance near 633 nm missed the measured one by 4 percentage points in the median, but by 19 to 28 in copper, TiN and AuAl₂, and in an earlier test by 38 in VN."}, "notes": ["The spectrum is that of independent particles, without local fields or spin–orbit coupling. The free electrons' damping isn't calculated, but taken as 0.1 eV. The transitions between bands are smeared by 0.1 eV, and their lifetimes, which would smooth peaks and dips, are left out.", "A reflectance is a flat surface's at normal incidence, and the colour is that of its mirror reflection in daylight. They and ε are means over polarisations. The film is free-standing and has that mean ε, and the sunlight is AM1.5G. The sphere is far smaller than the wavelength, and a value for a range is a mean over photon energy. The dip is the lowest clear local minimum from 390 to 750 nm, and its place is only rough.", "The lowest plasmon is taken as the first energy at which ε₁ rises through zero with an ε₂ under 2, or under 5 if that zero is sharp. The strongest peak of energy loss can lie far higher. Over 8 eV ε₁ often grazes zero, so the plasmon can be many eV wide, and another zero could have counted. Its energy hasn't been tested against measurement."], "values": {"unscreened_plasma_energy_of_free_electrons_eV": 3.49, "least_unscreened_plasma_energy_over_polarisations_eV": 2.68, "polarisation_of_plasmon_and_onset": "in the direction in which the crystal conducts best", "lowest_plasmon_eV": 18.62, "interband_onset_eV": null, "reflectance_percent": {"450 nm": 18, "550 nm": 22, "633 nm": 46, "650 nm": 49}, "permittivity_at_633_nm": {"ε1": -2.5, "ε2": 4.4}, "dip_in_reflectance": {"wavelength_nm": 490, "reflectance_percent": 14}, "interband_ε2": {"0.5 eV": 41, "0.75 eV": 12, "1 eV": 13, "1.25 eV": 19, "1.5 eV": 8.6, "2 eV": 4.0, "3 eV": 4.3, "5 eV": 8.1}, "plasmonic_quality_−ε1/ε2_at_633_nm": 0.57, "colour_CIELAB": {"L*": 58, "a*": 23, "b*": 15, "C*": 28}, "sunlight_absorbed_by_an_opaque_piece_percent": 48, "daylight_through_a_10_nm_film_percent": 71, "width_of_hyperbolic_range_eV": 0.28, "absorption_of_a_small_sphere_in_water_um2_per_um3": {"400 to 700 nm": 26, "700 to 1350 nm": 12}, "mean_interband_ε2_from_800_to_2500_nm": 16}, "structure": {"cell": {"a": 6.562, "b": 11.371, "c": 6.65, "beta": 109.21}, "sites": [["Sc", "4i", 0.2666, 0, 0.7744], ["Sc", "8j", 0.246, 0.1703, 0.2254], ["As", "2a", 0, 0, 0], ["Se", "2d", 0, 0.5, 0.5], ["Se", "4h", 0, 0.1653, 0.5], ["S", "4g", 0, 0.3331, 0]], "relaxed_in": "r²SCAN", "starting_structure": "a calculated one from the Alexandria database"}, "ground_state": {"method": "r²SCAN", "program": "dft", "energy_above_hull_meV_per_atom": 32, "magnetic_order": "none"}, "notes_on_the_results": {"notes": ["The free electrons' plasma energy is 3.49 eV (3.9 nearly perpendicular to the bc plane, 3.8 along b and 2.7 at 7° from c). The plasmon is given for light polarised in the direction in which the crystal conducts best. That polarisation's ε₁ first rises through zero at 2.20 eV, but with an ε₂ of 2.7 that is too damped to count as a plasmon. With such a loss a zero counts only if its width is under a fifth of its energy, and this one's width is 0.63 eV. The lowest zero that is sharp, or has little loss, is the plasmon at 18.62 eV.", "Up to 8 eV, the mean ε₂ of the transitions between bands has local peaks of 21 at 1.2 eV and 8.4 at 5.3 eV. For light polarised in the direction in which the crystal conducts best, the ε₂ of the transitions between bands is already over 1 at 0.3 eV, the lowest energy that is looked at, so no onset is given. A clear window, in which it stays under 1 just above the plasmon, is looked for only where the plasmon lies under 5 eV.", "At 633 nm, depending on the polarisation, the reflectance runs from 43 to 50%, a contrast of 8 points by the unrounded values.", "Between 0.5 and 5 eV, a small sphere of it in water absorbs with its most prominent peak at 1.90 eV, where its cross-section for each volume is 47 μm² per μm³ and ε is −2.6 + 3.3i for the polarisation that absorbs most. The sphere's plasmon needs ε₁ near −3.5 and a small ε₂.", "From 0.75 eV to 1.03 eV the crystal is hyperbolic: ε₁ is negative for one polarisation and positive for another, and in both larger in size than ε₂. The loss matters least at 0.84 eV, where ε is −38 + 13i along b and 15 + 7.7i perpendicular to the ab plane. Its lower end is set by the positive ε₁, and just beyond it ε is 5.6 + 6.2i perpendicular to the ab plane. Its upper end is set by the positive ε₁, and just beyond it ε is 26 + 27i perpendicular to the ab plane."]}, "run_times": {"this_property": ["r²SCAN single point with independent-particle optics (12 atoms, 294 k-points, 170 bands, k·p interpolation between the k-points): 50 s on 16 vCPUs (AMD EPYC)."]}}